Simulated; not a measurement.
{"material": "amorphous Si₀.₉Sc₀.₁O₁.₉₅ on InAlAs₂", "family": "amorphous insulators on silicon, germanium and other cubic channels", "design": {"channel": "InAlAs2", "host": "Si", "guest": "Sc", "share": 0.1, "nitrogen": 0}, "what": "one periodic stack of amorphous Si₀.₉Sc₀.₁O₁.₉₅ and InAlAs₂(001), with two interfaces", "formula": "Al24In24Sc6As40O119Si49", "method": "A stack is periodic, with two abrupt interfaces on InAlAs₂(001), and has no native oxide, interlayer, hydrogen or fixed charge. Both of the channel's faces end in Al and In. The insulator has just enough extra anions to take the electrons of the faces' cut bonds. The channel is an unstrained, ordered cell of eight atoms, and not a random alloy. The insulator was melted and quenched between the faces by the learned potential PET-MAD, with every mass set to 25 u, under restraints that keep the channel whole, its back bonds free of anions, the anions apart and the film unpolarised. Then r²SCAN relaxed it for up to about eight steps at one k-point, with the channel's inner planes held, and lined up the two sides by the potentials at their atoms. The insulator's edges are medians over 6 cells of the glass alone, which PET-MAD quenched and r²SCAN relaxed. They are from PBE0 with 1/ε∞ of exact exchange, in one snapshot of PET-MAD's zero-point and 300 K vibrations. The channel's edges are HSE06's at r²SCAN's lattice, with the valence edge raised as spin–orbit coupling raises r²SCAN's. The code is our DFT code, but for the channel's lattice and spin–orbit shift and the glass's ε∞, which are VASP's.", "check_against_measurements": {"summary": "This method failed its check, against internal photoemission from one group on 12 channels and photoemission from seven groups on silicon. Between channels, a change in the insulator's conduction edge over the channel's valence edge was 0.68 eV off (root mean square), where 0.5 was allowed and predicting no change gives 0.70. A change of insulator was 0.69 eV off for electrons, against 0.64, and 0.87 for holes, against 0.92. Without silica, both were about twice as far off as predicting no change. Against internal photoemission, the conduction edges of insulators other than silica lay 0.5 eV too low on silicon, on average, and 0.5 eV too high on germanium. Barriers for holes were 0.7 eV too high on average, and Al₂O₃'s and HfO₂'s on silicon 0.9 to 2.3 eV too high. Nine of the alloy channels weren't compared, SiGe among them. The channel's gap, which the barrier for electrons subtracts, is unchecked, as are the density, the permittivity and the bonds.", "properties": {}}, "caveats": ["The potential feels no long-range field, and it sets where the ions near the interface end up, and so the interface's dipole. Melting eight pairs again in r²SCAN moved their mean barriers by up to 0.7 eV, and the standard errors leave that out.", "A stack has a gap if r²SCAN gives it over 0.3 eV at its one k-point. The others are averaged in, and the mean is unsound if they are the majority.", "By our own rule, a cell is partly crystallised if its cations' strongest Bragg peak is over half a perfect crystal's. Glassy ones have 0.15 to 0.4 of it, and some lie between.", "The hybrid's gaps of these glasses can miss those of real films by about 2 eV either way. Silica's is 9.9 eV against a measured 8.9 (Afanas'ev and Stesmans, 2000)."], "this_stack": {"electron_barrier_ev": 3.332, "hole_barrier_ev": 4.435, "r2scan_gap_at_one_k_point_ev": 1.968}, "mean_of_all_stacks": {"electron_barrier_ev": 3.291, "hole_barrier_ev": 4.475, "percent_with_a_gap": 90.0}, "partly_crystallised": false, "strongest_bragg_peak_of_the_cations": 0.162, "mean_atom_of_the_channel_faces": {"bonds_to_insulator_anions": 2.125, "bonds_to_insulator_cations": 0.188, "bonds_along_the_face": 0.0, "share_with_under_four_bonds": 0.125}, "largest_force_left_ev_angstrom": 0.068, "quench_ps": 13.8, "structure_from_learned_potential": {"lattice_angstrom": [[11.771, 0.0, 0.0], [0.0, 11.771, 0.0], [0.0, 0.0, 33.113]], "sites_fractional": [["Al", 0.9976, 0.0213, 0.4512], ["In", 0.2362, 0.2348, 0.441], ["Al", 0.9915, 0.4941, 0.4343], ["In", 0.2472, 0.7501, 0.4364], ["Al", 0.472, 0.9586, 0.4459], ["In", 0.7596, 0.2566, 0.4464], ["Al", 0.511, 0.5262, 0.4595], ["In", 0.7396, 0.7508, 0.4314], ["As", 0.1132, 0.3664, 0.3957], ["As", 0.3859, 0.115, 0.4023], ["As", 0.1051, 0.8863, 0.402], ["As", 0.3941, 0.6223, 0.4012], ["As", 0.6125, 0.383, 0.4078], ["As", 0.8905, 0.1323, 0.4005], ["As", 0.6022, 0.8782, 0.3938], ["As", 0.8801, 0.6244, 0.393], ["Al", 0.9985, 0.2474, 0.353], ["In", 0.2481, 0.9984, 0.3557], ["Al", 0.002, 0.7548, 0.3551], ["In", 0.2548, 0.5019, 0.3565], ["Al", 0.5016, 0.2511, 0.3591], ["In", 0.7518, 0.0043, 0.3559], ["Al", 0.4951, 0.7452, 0.3536], ["In", 0.7403, 0.4908, 0.355], ["As", 0.1142, 0.125, 0.311], ["As", 0.3858, 0.375, 0.311], ["As", 0.1142, 0.625, 0.311], ["As", 0.3858, 0.875, 0.311], ["As", 0.6142, 0.125, 0.311], ["As", 0.8858, 0.375, 0.311], ["As", 0.6142, 0.625, 0.311], ["As", 0.8858, 0.875, 0.311], ["Al", 0.0, 0.0, 0.2666], ["In", 0.25, 0.25, 0.2666], ["Al", 0.0, 0.5, 0.2666], ["In", 0.25, 0.75, 0.2666], ["Al", 0.5, 0.0, 0.2666], ["In", 0.75, 0.25, 0.2666], ["Al", 0.5, 0.5, 0.2666], ["In", 0.75, 0.75, 0.2666], ["As", 0.1142, 0.375, 0.2222], ["As", 0.3858, 0.125, 0.2222], ["As", 0.1142, 0.875, 0.2222], ["As", 0.3858, 0.625, 0.2222], ["As", 0.6142, 0.375, 0.2222], ["As", 0.8858, 0.125, 0.2222], ["As", 0.6142, 0.875, 0.2222], ["As", 0.8858, 0.625, 0.2222], ["Al", 0.0, 0.25, 0.1777], ["In", 0.25, 0.0, 0.1777], ["Al", 0.0, 0.75, 0.1777], ["In", 0.25, 0.5, 0.1777], ["Al", 0.5, 0.25, 0.1777], ["In", 0.75, 0.0, 0.1777], ["Al", 0.5, 0.75, 0.1777], ["In", 0.75, 0.5, 0.1777], ["As", 0.1142, 0.125, 0.1333], ["As", 0.3858, 0.375, 0.1333], ["As", 0.1142, 0.625, 0.1333], ["As", 0.3858, 0.875, 0.1333], ["As", 0.6142, 0.125, 0.1333], ["As", 0.8858, 0.375, 0.1333], ["As", 0.6142, 0.625, 0.1333], ["As", 0.8858, 0.875, 0.1333], ["Al", 0.9875, 0.0041, 0.0886], ["In", 0.2493, 0.2545, 0.0891], ["Al", 0.0018, 0.5033, 0.087], ["In", 0.2522, 0.7448, 0.0873], ["Al", 0.4914, 0.0089, 0.0902], ["In", 0.7558, 0.2445, 0.0896], ["Al", 0.495, 0.5021, 0.0901], ["In", 0.7498, 0.7571, 0.088], ["As", 0.122, 0.3786, 0.0424], ["As", 0.3945, 0.142, 0.0426], ["As", 0.1025, 0.8692, 0.0478], ["As", 0.3891, 0.6195, 0.0412], ["As", 0.5997, 0.3627, 0.0498], ["As", 0.8895, 0.1349, 0.0415], ["As", 0.6097, 0.8932, 0.0479], ["As", 0.8953, 0.6389, 0.0438], ["Al", 0.0367, 0.2598, 0.9878], ["In", 0.2185, 0.0347, 0.0201], ["Al", 0.9887, 0.7859, 0.9889], ["In", 0.2705, 0.4754, 0.9949], ["Al", 0.4993, 0.2888, 0.9862], ["In", 0.7092, 0.0528, 0.0039], ["Al", 0.5214, 0.7489, 0.0048], ["In", 0.7253, 0.5148, 0.0194], ["Si", 0.8892, 0.2643, 0.6976], ["Si", 0.6637, 0.8541, 0.5658], ["O", 0.9719, 0.7321, 0.5021], ["O", 0.7612, 0.7885, 0.592], ["O", 0.3764, 0.8347, 0.7616], ["O", 0.9021, 0.3823, 0.9037], ["Si", 0.1495, 0.798, 0.723], ["O", 0.5954, 0.7562, 0.5405], ["O", 0.0875, 0.6086, 0.6553], ["O", 0.425, 0.5138, 0.586], ["O", 0.2867, 0.9364, 0.8273], ["Si", 0.6596, 0.4828, 0.7493], ["Si", 0.8854, 0.8363, 0.5075], ["O", 0.9592, 0.7675, 0.844], ["O", 0.1439, 0.1846, 0.6437], ["O", 0.1896, 0.9776, 0.8994], ["O", 0.9015, 0.9282, 0.4718], ["O", 0.9147, 0.4182, 0.4719], ["Si", 0.3488, 0.3788, 0.5066], ["O", 0.4627, 0.8276, 0.966], ["O", 0.9015, 0.3332, 0.9835], ["O", 0.9702, 0.9336, 0.9692], ["O", 0.9186, 0.279, 0.7474], ["O", 0.5159, 0.6673, 0.8436], ["Si", 0.8439, 0.0336, 0.6635], ["O", 0.3701, 0.866, 0.4658], ["O", 0.3941, 0.2571, 0.759], ["O", 0.7846, 0.5074, 0.9554], ["Si", 0.075, 0.6985, 0.8531], ["O", 0.0903, 0.7247, 0.9587], ["O", 0.1533, 0.1397, 0.5632], ["Si", 0.911, 0.4065, 0.7641], ["O", 0.3494, 0.2, 0.6724], ["Si", 0.3592, 0.3137, 0.9127], ["O", 0.7493, 0.8754, 0.8412], ["O", 0.7637, 0.7707, 0.4948], ["Si", 0.0703, 0.4981, 0.7999], ["O", 0.7513, 0.2704, 0.6955], ["O", 0.7885, 0.565, 0.6074], ["O", 0.7638, 0.309, 0.8317], ["Si", 0.5717, 0.6752, 0.6893], ["O", 0.2709, 0.2701, 0.4985], ["O", 0.1982, 0.8647, 0.6844], ["Si", 0.0993, 0.666, 0.6119], ["O", 0.6172, 0.75, 0.7801], ["O", 0.0925, 0.6271, 0.8113], ["Si", 0.545, 0.6447, 0.7971], ["O", 0.5809, 0.6957, 0.6427], ["O", 0.4295, 0.4226, 0.8971], ["Si", 0.7627, 0.4933, 0.5671], ["O", 0.8133, 0.7643, 0.7366], ["Sc", 0.0802, 0.4721, 0.6868], ["O", 0.7124, 0.9548, 0.5361], ["O", 0.3152, 0.05, 0.7618], ["O", 0.1457, 0.796, 0.6111], ["O", 0.9702, 0.6809, 0.5929], ["O", 0.5627, 0.404, 0.9608], ["Si", 0.652, 0.0634, 0.5113], ["O", 0.2811, 0.4837, 0.5279], ["O", 0.5978, 0.7968, 0.9041], ["Si", 0.0018, 0.2758, 0.9018], ["Sc", 0.0645, 0.0384, 0.9313], ["O", 0.2574, 0.3031, 0.8806], ["O", 0.7521, 0.5827, 0.53], ["O", 0.8654, 0.4114, 0.5526], ["O", 0.1126, 0.1263, 0.9813], ["O", 0.2216, 0.5461, 0.9418], ["O", 0.8557, 0.713, 0.6609], ["O", 0.8972, 0.9195, 0.683], ["O", 0.0008, 0.5259, 0.9583], ["Si", 0.6899, 0.8182, 0.7467], ["O", 0.5432, 0.5464, 0.5162], ["O", 0.1725, 0.4217, 0.8162], ["O", 0.6498, 0.4191, 0.8864], ["O", 0.6189, 0.6428, 0.4622], ["O", 0.1612, 0.8816, 0.7622], ["O", 0.0309, 0.0108, 0.6088], ["O", 0.5653, 0.1112, 0.5452], ["Si", 0.6563, 0.1703, 0.6958], ["Si", 0.5184, 0.4578, 0.5558], ["Si", 0.8571, 0.908, 0.9413], ["O", 0.7381, 0.159, 0.4958], ["O", 0.58, 0.3741, 0.7456], ["O", 0.5248, 0.0003, 0.9166], ["O", 0.9375, 0.116, 0.5482], ["O", 0.3524, 0.3249, 0.9636], ["Si", 0.5513, 0.4557, 0.9164], ["Si", 0.7639, 0.9799, 0.8073], ["O", 0.1882, 0.7279, 0.4991], ["O", 0.0207, 0.7572, 0.7166], ["Si", 0.4815, 0.0333, 0.5717], ["O", 0.2083, 0.3782, 0.6762], ["O", 0.1934, 0.5913, 0.5872], ["O", 0.2412, 0.9963, 0.6207], ["O", 0.824, 0.0226, 0.6142], ["O", 0.9217, 0.1408, 0.6785], ["O", 0.8524, 0.7734, 0.9556], ["O", 0.4251, 0.6216, 0.7748], ["Si", 0.2792, 0.182, 0.763], ["O", 0.7961, 0.4665, 0.75], ["O", 0.4347, 0.1142, 0.6063], ["O", 0.0766, 0.1103, 0.484], ["O", 0.7112, 0.0976, 0.8189], ["Si", 0.6678, 0.2141, 0.8391], ["O", 0.6308, 0.5365, 0.794], ["Si", 0.2582, 0.8889, 0.872], ["Si", 0.5298, 0.2574, 0.7652], ["Sc", 0.7291, 0.6619, 0.9434], ["O", 0.6388, 0.6635, 0.9932], ["O", 0.596, 0.1594, 0.74], ["Sc", 0.321, 0.83, 0.5243], ["O", 0.0829, 0.3122, 0.9388], ["O", 0.4371, 0.6891, 0.7016], ["O", 0.5558, 0.5958, 0.9189], ["O", 0.3999, 0.4271, 0.4641], ["O", 0.5781, 0.0113, 0.475], ["O", 0.9396, 0.4478, 0.8119], ["Si", 0.2841, 0.9266, 0.7789], ["Si", 0.0556, 0.1684, 0.5295], ["O", 0.0345, 0.4764, 0.7513], ["O", 0.0418, 0.5331, 0.5233], ["O", 0.4588, 0.3485, 0.5352], ["O", 0.6309, 0.5729, 0.7139], ["Si", 0.0993, 0.6026, 0.937], ["O", 0.6388, 0.1796, 0.8859], ["O", 0.0545, 0.277, 0.8568], ["Si", 0.3651, 0.7074, 0.7425], ["O", 0.0404, 0.304, 0.524], ["O", 0.1814, 0.7758, 0.8639], ["Si", 0.5492, 0.1336, 0.9188], ["O", 0.9044, 0.9765, 0.8144], ["O", 0.7131, 0.9437, 0.764], ["O", 0.4672, 0.0016, 0.6738], ["Si", 0.145, 0.0877, 0.6092], ["Si", 0.222, 0.2436, 0.6789], ["O", 0.0566, 0.6087, 0.8894], ["Si", 0.0759, 0.646, 0.4968], ["Sc", 0.5068, 0.8569, 0.6483], ["Si", 0.9219, 0.0092, 0.579], ["O", 0.6423, 0.4287, 0.5739], ["O", 0.6168, 0.8053, 0.7054], ["O", 0.3601, 0.8133, 0.6302], ["O", 0.9508, 0.3704, 0.6773], ["O", 0.5677, 0.9257, 0.5929], ["O", 0.2216, 0.2091, 0.8069], ["O", 0.5543, 0.2484, 0.8133], ["O", 0.388, 0.9663, 0.5468], ["O", 0.231, 0.6863, 0.733], ["Si", 0.2383, 0.8666, 0.6373], ["O", 0.363, 0.6923, 0.5482], ["O", 0.747, 0.9794, 0.949], ["Si", 0.4509, 0.1248, 0.6547], ["O", 0.7323, 0.6368, 0.878], ["O", 0.9563, 0.1506, 0.911], ["O", 0.9186, 0.8957, 0.5506], ["Si", 0.8974, 0.7895, 0.6985], ["O", 0.4294, 0.196, 0.9094], ["Si", 0.8435, 0.6901, 0.6129], ["Si", 0.9016, 0.4343, 0.9514], ["Si", 0.8869, 0.8807, 0.8501], ["Si", 0.4864, 0.8702, 0.9209], ["Si", 0.1815, 0.2999, 0.8402], ["Si", 0.6001, 0.6752, 0.8807], ["Si", 0.9655, 0.4179, 0.5188], ["Sc", 0.7865, 0.4516, 0.8591], ["O", 0.1919, 0.2076, 0.7261], ["O", 0.7194, 0.0518, 0.6835], ["O", 0.5643, 0.2017, 0.662], ["O", 0.3769, 0.8488, 0.8927], ["O", 0.5803, 0.1674, 0.9665], ["O", 0.9124, 0.9229, 0.8962], ["Si", 0.6523, 0.6601, 0.511], ["O", 0.0888, 0.5954, 0.4512], ["Si", 0.3135, 0.5738, 0.564]]}, "structure_after_r2scan": {"lattice_angstrom": [[11.771, 0.0, 0.0], [0.0, 11.771, 0.0], [0.0, 0.0, 33.113]], "sites_fractional": [["Al", 0.0046, 0.0181, 0.4503], ["In", 0.2287, 0.2247, 0.4442], ["Al", 0.999, 0.4938, 0.4348], ["In", 0.2513, 0.7485, 0.4367], ["Al", 0.4765, 0.9575, 0.4461], ["In", 0.7582, 0.2493, 0.4449], ["Al", 0.5182, 0.5261, 0.4592], ["In", 0.7436, 0.7513, 0.4306], ["As", 0.1174, 0.3626, 0.3969], ["As", 0.3859, 0.1158, 0.4044], ["As", 0.1094, 0.8839, 0.402], ["As", 0.3978, 0.6221, 0.4015], ["As", 0.6146, 0.3804, 0.4077], ["As", 0.8945, 0.1303, 0.4005], ["As", 0.6049, 0.8781, 0.3937], ["As", 0.8847, 0.6237, 0.3939], ["Al", 0.0001, 0.2488, 0.353], ["In", 0.2506, 0.0003, 0.356], ["Al", 0.0031, 0.7548, 0.3549], ["In", 0.2559, 0.5014, 0.3573], ["Al", 0.5002, 0.2505, 0.3593], ["In", 0.7534, 0.0049, 0.3557], ["Al", 0.4961, 0.7457, 0.3533], ["In", 0.7425, 0.492, 0.3554], ["As", 0.1142, 0.125, 0.311], ["As", 0.3858, 0.375, 0.311], ["As", 0.1142, 0.625, 0.311], ["As", 0.3858, 0.875, 0.311], ["As", 0.6142, 0.125, 0.311], ["As", 0.8858, 0.375, 0.311], ["As", 0.6142, 0.625, 0.311], ["As", 0.8858, 0.875, 0.311], ["Al", 0.0, 0.0, 0.2666], ["In", 0.25, 0.25, 0.2666], ["Al", 0.0, 0.5, 0.2666], ["In", 0.25, 0.75, 0.2666], ["Al", 0.5, 0.0, 0.2666], ["In", 0.75, 0.25, 0.2666], ["Al", 0.5, 0.5, 0.2666], ["In", 0.75, 0.75, 0.2666], ["As", 0.1142, 0.375, 0.2222], ["As", 0.3858, 0.125, 0.2222], ["As", 0.1142, 0.875, 0.2222], ["As", 0.3858, 0.625, 0.2222], ["As", 0.6142, 0.375, 0.2222], ["As", 0.8858, 0.125, 0.2222], ["As", 0.6142, 0.875, 0.2222], ["As", 0.8858, 0.625, 0.2222], ["Al", 0.0, 0.25, 0.1777], ["In", 0.25, 0.0, 0.1777], ["Al", 0.0, 0.75, 0.1777], ["In", 0.25, 0.5, 0.1777], ["Al", 0.5, 0.25, 0.1777], ["In", 0.75, 0.0, 0.1777], ["Al", 0.5, 0.75, 0.1777], ["In", 0.75, 0.5, 0.1777], ["As", 0.1142, 0.125, 0.1333], ["As", 0.3858, 0.375, 0.1333], ["As", 0.1142, 0.625, 0.1333], ["As", 0.3858, 0.875, 0.1333], ["As", 0.6142, 0.125, 0.1333], ["As", 0.8858, 0.375, 0.1333], ["As", 0.6142, 0.625, 0.1333], ["As", 0.8858, 0.875, 0.1333], ["Al", 0.9915, 0.0003, 0.088], ["In", 0.2518, 0.2515, 0.0889], ["Al", 0.0037, 0.5008, 0.0869], ["In", 0.2539, 0.7432, 0.0876], ["Al", 0.4948, 0.0059, 0.0899], ["In", 0.7577, 0.2424, 0.089], ["Al", 0.497, 0.4994, 0.0895], ["In", 0.7531, 0.7532, 0.0882], ["As", 0.119, 0.3701, 0.042], ["As", 0.3976, 0.1385, 0.0418], ["As", 0.1051, 0.8641, 0.0463], ["As", 0.3882, 0.6155, 0.0407], ["As", 0.5991, 0.3571, 0.0489], ["As", 0.891, 0.1294, 0.0404], ["As", 0.6117, 0.8865, 0.0477], ["As", 0.8975, 0.6355, 0.0427], ["Al", 0.0339, 0.2503, 0.9868], ["In", 0.2225, 0.0298, 0.0187], ["Al", 0.9927, 0.7765, 0.9878], ["In", 0.2711, 0.4653, 0.9954], ["Al", 0.4997, 0.2786, 0.9852], ["In", 0.7115, 0.0438, 0.0031], ["Al", 0.5229, 0.7423, 0.0047], ["In", 0.7287, 0.5073, 0.019], ["Si", 0.8948, 0.2581, 0.6974], ["Si", 0.6715, 0.8513, 0.5653], ["O", 0.9782, 0.7246, 0.5014], ["O", 0.768, 0.785, 0.5918], ["O", 0.3817, 0.8282, 0.7601], ["O", 0.8993, 0.3727, 0.9024], ["Si", 0.1537, 0.793, 0.7238], ["O", 0.6024, 0.755, 0.5398], ["O", 0.0924, 0.6069, 0.6563], ["O", 0.4351, 0.5121, 0.5869], ["O", 0.2995, 0.933, 0.8268], ["Si", 0.6633, 0.4758, 0.7484], ["Si", 0.8943, 0.8306, 0.5068], ["O", 0.9669, 0.7593, 0.8436], ["O", 0.1492, 0.1819, 0.6428], ["O", 0.1918, 0.9664, 0.898], ["O", 0.9116, 0.9245, 0.4721], ["O", 0.9245, 0.4199, 0.473], ["Si", 0.3565, 0.3802, 0.5066], ["O", 0.467, 0.822, 0.9656], ["O", 0.901, 0.3274, 0.9828], ["O", 0.9733, 0.9245, 0.9683], ["O", 0.9217, 0.2695, 0.7474], ["O", 0.5175, 0.6586, 0.843], ["Si", 0.8494, 0.0288, 0.6629], ["O", 0.3758, 0.8631, 0.4659], ["O", 0.3971, 0.2493, 0.7587], ["O", 0.7824, 0.498, 0.954], ["Si", 0.0836, 0.6902, 0.8513], ["O", 0.0946, 0.7157, 0.9575], ["O", 0.1618, 0.1347, 0.5627], ["Si", 0.9136, 0.3972, 0.764], ["O", 0.3547, 0.1964, 0.6717], ["Si", 0.3585, 0.3032, 0.9123], ["O", 0.7565, 0.865, 0.8399], ["O", 0.7711, 0.768, 0.4946], ["Si", 0.0725, 0.4881, 0.7998], ["O", 0.7572, 0.2656, 0.6949], ["O", 0.7985, 0.5621, 0.6077], ["O", 0.7664, 0.3007, 0.8305], ["Si", 0.575, 0.6676, 0.6882], ["O", 0.2767, 0.2727, 0.4995], ["O", 0.2017, 0.8635, 0.6858], ["Si", 0.108, 0.6631, 0.6128], ["O", 0.619, 0.7432, 0.7796], ["O", 0.0965, 0.6178, 0.8095], ["Si", 0.5476, 0.6372, 0.7965], ["O", 0.5866, 0.6917, 0.642], ["O", 0.424, 0.4153, 0.8967], ["Si", 0.7715, 0.4917, 0.5671], ["O", 0.8155, 0.7558, 0.736], ["Sc", 0.0862, 0.4682, 0.6867], ["O", 0.7213, 0.9521, 0.5361], ["O", 0.3166, 0.0428, 0.7599], ["O", 0.1558, 0.7924, 0.6123], ["O", 0.9797, 0.6798, 0.5931], ["O", 0.561, 0.3932, 0.9592], ["Si", 0.6597, 0.0594, 0.5111], ["O", 0.2916, 0.4863, 0.5285], ["O", 0.6009, 0.7864, 0.9038], ["Si", 0.9989, 0.2664, 0.901], ["Sc", 0.0667, 0.0297, 0.93], ["O", 0.2567, 0.287, 0.8804], ["O", 0.7606, 0.5822, 0.5304], ["O", 0.8747, 0.4099, 0.5533], ["O", 0.1136, 0.1189, 0.9797], ["O", 0.2224, 0.5331, 0.9419], ["O", 0.8628, 0.7112, 0.6605], ["O", 0.8995, 0.9163, 0.6845], ["O", 0.9979, 0.5206, 0.9553], ["Si", 0.6927, 0.8104, 0.7463], ["O", 0.5519, 0.5458, 0.5164], ["O", 0.173, 0.4117, 0.8173], ["O", 0.6431, 0.409, 0.8839], ["O", 0.6264, 0.6409, 0.4621], ["O", 0.1667, 0.8724, 0.7639], ["O", 0.0404, 0.0047, 0.608], ["O", 0.5743, 0.1087, 0.5452], ["Si", 0.6609, 0.1669, 0.6943], ["Si", 0.5269, 0.4571, 0.5558], ["Si", 0.8608, 0.8978, 0.9402], ["O", 0.7465, 0.1538, 0.4954], ["O", 0.5824, 0.3679, 0.7454], ["O", 0.5284, 0.9919, 0.9153], ["O", 0.9469, 0.1079, 0.547], ["O", 0.3518, 0.3128, 0.9629], ["Si", 0.5476, 0.4462, 0.9152], ["Si", 0.7707, 0.9708, 0.8064], ["O", 0.1956, 0.7264, 0.5005], ["O", 0.0243, 0.7543, 0.7176], ["Si", 0.4894, 0.0307, 0.5711], ["O", 0.2144, 0.3751, 0.6759], ["O", 0.2031, 0.5868, 0.5894], ["O", 0.2491, 0.9936, 0.622], ["O", 0.8338, 0.0158, 0.6136], ["O", 0.9275, 0.1355, 0.6779], ["O", 0.857, 0.7629, 0.9537], ["O", 0.4268, 0.6146, 0.7747], ["Si", 0.2815, 0.1749, 0.762], ["O", 0.7997, 0.4577, 0.7492], ["O", 0.4414, 0.1109, 0.6057], ["O", 0.0872, 0.1097, 0.483], ["O", 0.7181, 0.088, 0.8185], ["Si", 0.6719, 0.2043, 0.8381], ["O", 0.6347, 0.53, 0.7931], ["Si", 0.2647, 0.8811, 0.8705], ["Si", 0.5332, 0.2497, 0.7643], ["Sc", 0.73, 0.654, 0.9431], ["O", 0.6404, 0.6569, 0.9927], ["O", 0.6, 0.1537, 0.7383], ["Sc", 0.3297, 0.827, 0.5242], ["O", 0.0794, 0.3048, 0.9379], ["O", 0.4414, 0.6772, 0.7014], ["O", 0.5543, 0.586, 0.9181], ["O", 0.4074, 0.429, 0.4645], ["O", 0.584, 0.0072, 0.4754], ["O", 0.9413, 0.4395, 0.8116], ["Si", 0.2906, 0.92, 0.7785], ["Si", 0.0639, 0.1648, 0.5293], ["O", 0.0384, 0.4653, 0.7512], ["O", 0.054, 0.5292, 0.5248], ["O", 0.4667, 0.3484, 0.5351], ["O", 0.6362, 0.5663, 0.713], ["Si", 0.1024, 0.5933, 0.9359], ["O", 0.6437, 0.1696, 0.8849], ["O", 0.0535, 0.2647, 0.8561], ["Si", 0.3691, 0.7, 0.7418], ["O", 0.0462, 0.2996, 0.5245], ["O", 0.1911, 0.7681, 0.8594], ["Si", 0.5529, 0.1253, 0.9177], ["O", 0.9111, 0.9678, 0.8133], ["O", 0.7181, 0.9359, 0.7632], ["O", 0.4783, 0.0021, 0.6738], ["Si", 0.1531, 0.0835, 0.6088], ["Si", 0.2275, 0.2402, 0.6781], ["O", 0.0679, 0.6008, 0.8877], ["Si", 0.0855, 0.6417, 0.4975], ["Sc", 0.518, 0.8567, 0.6485], ["Si", 0.9314, 0.0023, 0.5783], ["O", 0.651, 0.4274, 0.5738], ["O", 0.6187, 0.7986, 0.7051], ["O", 0.3689, 0.8123, 0.6339], ["O", 0.958, 0.3646, 0.6781], ["O", 0.5753, 0.9232, 0.5924], ["O", 0.2214, 0.2001, 0.8056], ["O", 0.5582, 0.2365, 0.8122], ["O", 0.3949, 0.9648, 0.5465], ["O", 0.2348, 0.6801, 0.7322], ["Si", 0.2459, 0.8644, 0.639], ["O", 0.3704, 0.6935, 0.5513], ["O", 0.7495, 0.9671, 0.9486], ["Si", 0.4577, 0.1237, 0.6539], ["O", 0.7322, 0.6249, 0.8773], ["O", 0.9545, 0.1412, 0.9111], ["O", 0.9277, 0.8881, 0.5505], ["Si", 0.9017, 0.7854, 0.6989], ["O", 0.434, 0.1887, 0.9079], ["Si", 0.8522, 0.6878, 0.6125], ["Si", 0.9007, 0.4265, 0.95], ["Si", 0.8939, 0.872, 0.8491], ["Si", 0.4905, 0.862, 0.9204], ["Si", 0.1809, 0.2879, 0.8399], ["Si", 0.6005, 0.6648, 0.8804], ["Si", 0.9745, 0.4161, 0.5193], ["Sc", 0.7822, 0.4441, 0.8585], ["O", 0.1957, 0.2033, 0.725], ["O", 0.723, 0.0487, 0.6812], ["O", 0.5694, 0.2033, 0.661], ["O", 0.3809, 0.8392, 0.8923], ["O", 0.5831, 0.1584, 0.9654], ["O", 0.9165, 0.9147, 0.8952], ["Si", 0.6609, 0.6586, 0.5107], ["O", 0.0993, 0.5927, 0.4518], ["Si", 0.323, 0.5728, 0.5655]]}, "definitions": "The barrier for holes is the channel's valence edge less the insulator's, and that for electrons is the insulator's conduction edge less the channel's. By our own rule, the glass's valence edge passes over one filled level for every 20 anions, which in oxides usually puts it 0.2 to 0.7 eV under the highest, and with nitrogen can put it further. Its conduction edge passes over up to as many empty levels that are spread over fewer than ten atoms.", "run_times": ["r²SCAN and HSE06 on the channel's crystal in our DFT code (8 atoms): 322 s on 16 vCPUs (Intel Xeon).", "melt, quench and vibrations of the glass with PET-MAD, 6 runs (115 atoms): 929 to 3,135 s each on 4 vCPUs (AMD EPYC, Intel Xeon).", "r²SCAN relaxation of the glass in our DFT code, 6 runs (115 atoms): 183 to 496 s each on 16 vCPUs (AMD EPYC, Intel Xeon).", "levels of the glass in our DFT code, once with HSE06 and twice with dielectric-dependent PBE0, 6 runs (115 atoms): 244 to 432 s each on 16 vCPUs (AMD EPYC, Intel Xeon).", "melt and quench of the insulator on the channel with PET-MAD, 10 runs (262 atoms): 617 to 1,680 s each on 16 vCPUs (AMD EPYC, Intel Xeon).", "r²SCAN relaxation of the stack in our DFT code, 10 runs (262 atoms): 230 to 549 s each on 16 vCPUs (AMD EPYC, Intel Xeon)."]}